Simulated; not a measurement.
{"step": "Ru(cymene)(chd)* → Ru(cyclo[C(CH(CH2)(CH3))CHCHC(CH3)CHCH])(chd)* + H*", "covered_by": "cymene*, 1 in the cell, or 0.6 a nm²", "abbreviations": {"cymene": "p-cymene, C10H14", "chd": "1,3-cyclohexadiene, C6H8"}, "face": "Ru(10-15)", "about": "Part of a network of reactions for the thermal atomic layer deposition of Ru on itself. The slab was cut from the crystal at rev-vdW-DF2's lattice (a = 2.711, c = 4.276 Å), and is 7.2 Å thick, with its lowest 50% of atoms held. It has narrow (0001) terraces, between steps of both close-packed sorts. In rev-vdW-DF2's tests of this slab with Cl, CO and an adatom, a finer k-mesh than the energies' moved an energy of adsorption by up to 0.01 eV (0.6%), a wider cell (where the site was the same) by 0.01 eV (0.6%), and more held layers by 0.13 eV (7.0%), where the percentages are of those energies' mean size.", "method": "Plane-wave PAW DFT in our DFT code. rev-vdW-DF2 made the structures and vibrations, from starts that learned potentials proposed, and r²SCAN+rVV10, optB88-vdW and RPBE are single points on those structures. optB88-vdW is close kin to rev-vdW-DF2, so their agreement shows little. RPBE has no dispersion, so it binds large fragments too weakly, to the slab and to each other. A star marks what is adsorbed. Energies are electronic, with no zero-point energy unless they say so. PET-MAD ran with D3 dispersion. The slab is Ru100, with its lowest 50 atoms held, in a cell of 1.69 nm² by 25 Å, with a dipole correction. Its k-mesh is 2×2 shifted for structures and 2×2 shifted for energies, which are extrapolated from a Gaussian smearing of 0.2 eV. Each energy had a search for lower electronic states. rev-vdW-DF2's also tested for a magnet, and the other methods have spin only where it found one. In a bond or a structure the slab's atoms are marked (s) and the layer's (l), and z is from the slab's highest atom under the layer alone. Atoms count as bonded within 1.22 times the sum of their covalent radii plus 0.1 Å, and hollows of different stacking aren't told apart. Wavenumbers are with the slab held still, so by the reduced mass the stretch of a bond to one of its atoms is too low, by up to about half where that atom is much the lighter. The layer is held still too, so the stretch of a heavy atom's bond to one of its light atoms can be several times too low. The layer's copies are spectators, and whatever the equation names is added to them. Every structure has that same count, which stay whole on the slab but are arranged anew, and its energy is taken against the layer alone, as its own search arranged it, which needn't be the lowest way. What is added can squeeze the spectators into the rest of a small cell, which can cost more than on a wide face at this coverage. Only a metal atom that is added, bare or in a complex, may bond to spectators, and not if one of its ligands is their like. Any other bond to one counts as another species, and so as another step. Whether such a layer would form, or last at a process's temperature, isn't tested here. Each reactant and product is at its lowest found, in a cell of its own with the whole layer. But Ru(cymene)(chd)* was sought by landing the free molecule, so a lower form may lie behind a barrier. A path may pass through such a form, and the values still count from the given one.", "the_layer_alone_in_rev-vdW-DF2": {"copies_by_their_bonds": {"C to 1 Ru (×5); H to 1 Ru": 1}}, "search": "The learned potential PET-MAD began 18 scans and 40 guesses with the bonds half made, tried tops in 64 further arrangements of the spectators, and refined the lowest. A further search put DFT's top on the clean face among the spectators. DFT tried only the lowest few paths, and a lower one may exist. Moves between sites, of the spectators too, are taken to be faster than the step.", "known_errors": ["Against 15 barriers of small molecules on Ru, Rh, Ir and NiAl, derived from measurements (three are those of functionals that match molecular beams, one of them RPBE), the mean absolute error was 0.41 eV (46% of the mean size) in rev-vdW-DF2, 0.50 (55%) in r²SCAN+rVV10, 0.35 (39%) in optB88-vdW and 0.16 (18%) in RPBE. On average rev-vdW-DF2 put the 7 from the gas 0.56 eV (77%) too low, the 5 splittings on the surface 0.29 eV (31%) too low and the 3 recombinations 0.28 eV (22%) too high. In rev-vdW-DF2, 29 differences between them of over 0.2 eV (0.87 on average) were 58% off, and 86% had the right sign. So rev-vdW-DF2 missed our pass mark (0.2 eV and 25%, with differences under 50% off and 85% right in sign). RPBE met it. Trends between faces are barely tested. No measured case had a halogen, a precursor or a large ligand, or was on Mo or a silicide.", "In all 26 whole reactions that were checked against tabulated enthalpies (of metal halides, carbonyls and RuO₄), all four methods put the way from the gaseous precursor to the film too far uphill, by a mean 1.6 to 1.9 eV a molecule (47% to 57% of the mean size). Their spread doesn't show this error, and how it's shared among the steps is unknown.", "That check is of clean faces. Among spectators only two values were checked, water's binding among O on Ru and CO's barrier to burning among O on Rh (with 0.44 of a layer, against the measured 0.5), and the mean absolute error was 0.18 eV (20% of the mean size) in rev-vdW-DF2, 0.33 (37%) in r²SCAN+rVV10, 0.18 (21%) in optB88-vdW and 0.27 (30%) in RPBE. These are too few for a pass.", "A lower arrangement may exist. A fragment that is no step's reactant has seldom had such a start.", "Of 161 random states and tops on covered faces, a search twice as long from another seed found one lower by over 0.1 eV for 29 (18%), by 1.12 eV at most, and only a higher one for 25. It found one for 1 of the 2 that had none.", "In 14 random cases with no spin in the narrower cells, VASP's r²SCAN+rVV10 gave the saddles' heights over their two ends within 0.008 eV of this program's on average (1.0% of their mean size), and 0.04 eV at worst."], "outcome": "The top is a saddle that was converged on DFT's forces, with a negative curvature along its mode. DFT relaxations from its two sides gave the structures before and after it. Those could stop at 0.05 eV/Å, so either may be a shelf and no true minimum.", "top_above_the_reactants_eV": {"covered": {"rev-vdW-DF2": 0.63, "r²SCAN+rVV10": 0.62, "optB88-vdW": 0.7, "RPBE": 0.79, "range": "0.17 eV, 25% of their mean size (0.08 eV without RPBE)"}, "clean": {"rev-vdW-DF2": 0.7, "r²SCAN+rVV10": 0.65, "optB88-vdW": 0.8, "RPBE": 1.01}}, "top_above_the_free_molecule_eV": {"covered": {"rev-vdW-DF2": -4.52, "r²SCAN+rVV10": -5.21, "optB88-vdW": -4.35, "RPBE": -0.12, "range": "5.09 eV, 143% of their mean size (0.86 eV without RPBE)", "signs": "agree"}, "clean": {"rev-vdW-DF2": -4.97, "r²SCAN+rVV10": -5.75, "optB88-vdW": -4.71, "RPBE": -1.04}}, "rise_of_the_top_from_the_clean_face_eV": {"rev-vdW-DF2": 0.45, "r²SCAN+rVV10": 0.53, "optB88-vdW": 0.36, "RPBE": 0.92, "range": "0.56 eV, 99% of their mean size (0.17 eV without RPBE)", "signs": "agree"}, "entrance": "PET-MAD pressed the molecule through the layer onto the slab and lifted it off in several ways, and DFT relaxed only the highest point of the lowest one or two, with the height of its centre held and springs that keep its bonds from stretching far, which can raise it. A point whose layer then moved by over 0.8 Å is passed over, so the easiest way in may be lower. It lay 6.2 Å from the slab, and at 0.13 eV against the free molecule in rev-vdW-DF2. It was still 1.5 Å above the layer there, so that energy probably comes from bending the molecule or rearranging the layer, which weren't told apart. It may be a real cost of getting ready to bind, or may be the search's. The layer moved by up to 0.3 Å in that relaxation, so a point further in may lie higher.", "rates": {"about": "By transition-state theory, at kT/h over the highest in free energy of the top and the two sides, with no tunnelling, diffusion or count of equivalent paths. Where two fragments meet, a constant is per site, and is to be multiplied by both coverages. The adsorbate's atoms vibrate harmonically on a rigid slab, with imaginary modes and those under 50 cm⁻¹ raised to that, which understates the entropy of what is loosely bound. They leave out the layer's own vibrations and the entropy of its arrangements. The products apart have no energy here, so no rise to them is counted.", "°C": [200, 300, 400], "forward": {"rev-vdW-DF2_zero_point_change_to_the_top_eV": -0.12, "rev-vdW-DF2_prefactor_over_the_top_at_300_°C_per_s": "3.8e+12", "log10_rate_constant_per_s": {"rev-vdW-DF2": [7.1, 8.1, 8.8], "r²SCAN+rVV10": [7.2, 8.2, 8.9], "optB88-vdW": [6.3, 7.5, 8.3], "RPBE": [5.4, 6.7, 7.6], "range": [1.8, 1.5, 1.3], "range_without_RPBE": [0.9, 0.7, 0.6]}}, "from_the_gas": {"about": "Of an ideal gas that is trapped at every collision, and then either leaves or takes this step, on 15 sites a nm². It assumes a free way to where the path begins, which may be a ready hole in the layer, so the real chance may be orders of magnitude lower.", "collisions_per_site_and_s_at_10_Pa": [4500.0, 4100.0, 3800.0], "log10_chance_per_collision_if_the_way_in_is_free": {"rev-vdW-DF2": [0.0, 0.0, 0.0], "r²SCAN+rVV10": [0.0, 0.0, 0.0], "optB88-vdW": [0.0, 0.0, 0.0], "RPBE": [-3.6, -4.2, -4.5], "range": [3.6, 4.2, 4.5], "range_without_RPBE": [0.0, 0.0, 0.0]}}}, "in_rev-vdW-DF2": {"apart": {"Ru(cymene)(chd)*": "Ru to 5 Ru; C to 1 Ru (×7); C to 2 Ru", "H*": "H to 2 Ru"}, "along_the_path": {"before": {"eV_against_the_top_on_the_structures_mesh": -0.5, "parting_C14–H17_Å": 1.12, "bonded": "Ru to 5 Ru; C to 1 Ru (×7); C to 2 Ru"}, "top": {"eV_against_the_top_on_the_structures_mesh": 0.0, "parting_C14–H17_Å": 1.55, "bonded": "Ru to 5 Ru; C to 1 Ru (×8); H to 1 Ru; C to 2 Ru"}, "after": {"eV_against_the_top_on_the_structures_mesh": -0.69, "parting_C14–H17_Å": 3.11, "bonded": "Ru to 5 Ru; C to 1 Ru (×8); H to 2 Ru; C to 2 Ru"}}, "at_the_top": {"bonds_to_the_slab_Å": {"Ru1–Ru(s)": [2.5, 2.57, 2.62, 2.64, 2.65], "C6–Ru(s)": [2.21], "C7–Ru(s)": [2.31], "C9–Ru(s)": [2.24], "C11–Ru(s)": [2.19], "C14–Ru(s)": [2.27], "H17–Ru(s)": [1.63], "C22–Ru(s)": [2.31], "C26–Ru(s)": [2.28, 2.5], "C28–Ru(s)": [2.17], "C30–Ru(s)": [2.19]}, "own_bonds_Å": {"C2–C6": 1.51, "C6–C7": 1.43, "C7–C9": 1.46, "C9–C11": 1.47, "C11–C12": 1.52, "C12–C14": 1.53, "C12–C18": 1.54, "C11–C22": 1.43, "Ru1–C24": 2.27, "C6–C24": 1.46, "C22–C24": 1.45, "C26–C28": 1.48, "C28–C30": 1.44, "C30–C32": 1.52, "C32–C35": 1.53, "Ru1–C38": 2.14, "C26–C38": 1.51, "C35–C38": 1.53}, "bader_charge_e": -1.03, "bader_charges_e": {"Ru1": 0.22, "C2": 0.01, "C6": -0.09, "C7": -0.12, "C9": -0.12, "C11": -0.1, "C12": 0.08, "C14": -0.14, "C18": 0.02, "C22": -0.12, "C24": -0.11, "C26": -0.19, "C28": -0.16, "C30": -0.14, "C32": 0.04, "C35": 0.05, "C38": -0.13}, "work_function_eV": {"the_layer_alone": 4.07, "with_it": 3.49}, "wavenumbers_cm-1": "915i 62 69 72 97 116 127 142 155 164 178 197 199 209 215 224 243 260 266 301 309 326 343 355 379 411 425 433 452 482 493 513 528 543 560 570 629 652 675 715 750 755 767 769 801 823 844 848 852 879 882 887 898 935 947 952 962 994 1001 1016 1022 1030 1040 1074 1084 1098 1105 1111 1140 1154 1157 1184 1233 1239 1257 1261 1274 1284 1297 1303 1326 1329 1338 1342 1359 1361 1393 1396 1402 1408 1422 1423 1431 1435 1441 1998 2598 2625 2839 2846 2869 2886 2906 2909 2926 2952 2956 2977 2981 2994 2999 2999 3006 3010 3022 3048 3062", "to_the_nearest_spectators_Å": ["H27–H(l) 1.76"], "structure_Å": "Ru1 0.00 0.00 0.62; C2 3.06 -1.37 2.73; H3 4.00 -1.76 2.30; H4 2.28 -2.14 2.59; H5 3.23 -1.25 3.82; C6 2.68 -0.06 2.09; C7 3.71 0.79 1.60; H8 4.74 0.42 1.65; C9 3.54 2.23 1.38; H10 4.41 2.86 1.56; C11 2.23 2.80 1.73; C12 2.18 4.29 2.03; H13 2.80 4.82 1.24; C14 0.77 4.89 2.00; H15 0.81 6.00 2.00; H16 0.24 4.62 2.93; H17 -0.42 4.13 1.38; C18 2.88 4.61 3.37; H19 2.90 5.70 3.55; H20 2.34 4.13 4.20; H21 3.92 4.24 3.38; C22 1.18 1.94 2.17; H23 0.30 2.39 2.64; C24 1.36 0.51 2.36; H25 0.82 0.08 3.21; C26 -2.72 -1.01 1.60; H27 -3.39 -0.16 1.78; C28 -3.35 -2.30 1.94; H29 -4.36 -2.29 2.38; C30 -2.53 -3.47 2.08; H31 -2.99 -4.31 2.63; C32 -1.05 -3.24 2.34; H33 -0.66 -4.04 2.99; H34 -0.42 -3.30 1.42; C35 -0.81 -1.88 2.98; H36 -1.35 -1.86 3.95; H37 0.25 -1.77 3.21; C38 -1.34 -0.72 2.12; H39 -1.36 0.23 2.70; Ru(s) -0.82 1.23 -1.49; Ru(s) 0.54 -1.24 -1.49; Ru(s) -2.09 -1.06 -0.59; Ru(s) 1.16 2.26 -0.11; Ru(s) 2.51 -0.19 -0.11; Ru(s) 3.72 2.10 -0.84; Ru(s) -0.02 4.67 -0.11; Ru(s) -4.61 -0.92 -0.03; Ru(s) -3.29 -3.36 0.04; H(l) -4.08 1.38 2.29"}}, "doubts": ["Some of these results are doubtful; see the notes after them."], "notes_on_the_results": {"doubts": ["Ru(cymene)(chd)* has a ring that lies on the surface, and holds its Ru by only one carbon, so it's well on the way to splitting.", "On PET-MAD 6 of 56 starts of Ru(cymene)(chd)* broke up, so it may split where it reaches the slab, as most of those starts put it in a ready hole in the layer. Its state is only the lowest that stayed whole.", "Ru(cymene)(chd)* on the clean face has a ring that lies on the slab, and holds its Ru by only one carbon, so it's well on the way to splitting."]}, "run_times": ["a search for a fragment's layers with the learned potential PET-MAD (220 atoms): 4,286 s on 16 vCPUs (AMD EPYC).", "anneals by molecular dynamics, and relaxations with a learned potential, and not DFT (124 atoms): 98 s on one shared H100.", "relaxations with a learned potential, and not DFT (124 atoms): 2 s on one shared H100.", "rev-vdW-DF2 relaxation of a slab in our DFT code, 6 runs (124 atoms): 366 to 767 s each on 16 vCPUs (AMD EPYC, Intel Xeon).", "rev-vdW-DF2 single point on a slab in our DFT code, with a search for lower electronic states, 3 runs (124 to 163 atoms): 75 to 1,983 s each on 16 vCPUs (AMD EPYC, Intel Xeon).", "a search for a fragment's poses with the learned potential PET-MAD (139 atoms): 2,611 s on 16 vCPUs (AMD EPYC).", "a search for a step's saddles with the learned potential PET-MAD, 3 runs (139 to 163 atoms): 951 to 3,587 s each on 16 vCPUs (AMD EPYC, Intel Xeon).", "a search for a fragment's poses among spectators with the learned potential PET-MAD (163 atoms): 2,182 s on 16 vCPUs (Intel Xeon).", "rev-vdW-DF2 search for a saddle and its ends in our DFT code, with the learned potential PET-MAD choosing the steps, 2 runs (163 atoms): 1,084 to 2,354 s each on 16 vCPUs (AMD EPYC).", "r²SCAN+rVV10 single point on a slab in our DFT code, with a search for lower electronic states, 2 runs (124 to 163 atoms): 368 to 389 s each on 16 vCPUs (AMD EPYC).", "optB88-vdW single point on a slab in our DFT code, with a search for lower electronic states, 2 runs (124 to 163 atoms): 65 to 112 s each on 16 vCPUs (AMD EPYC, Intel Xeon).", "RPBE single point on a slab in our DFT code, with a search for lower electronic states, 2 runs (124 to 163 atoms): 129 to 178 s each on 16 vCPUs (Intel Xeon).", "rev-vdW-DF2 force constants of an adsorbate by finite differences in our DFT code, 7 runs (163 atoms): 1,234 to 4,513 s each on 16 vCPUs (AMD EPYC, Intel Xeon)."]}